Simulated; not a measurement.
{"formula": "Sr4GaAl", "space_group": "P4/mmm", "property": "magnetic ground state among collinear orders", "method": {"name": "r²SCAN", "program": "dft", "known_error": "On metals with no moment on V to Ni or in an f shell in our tests, it told rightly whether a magnet has a net moment or is an antiferromagnet in 4 of 7, gave moments to 7 of 18 that have no magnetic order, and made weak magnets' moments several times too large. Its competing phases and elements may have used any of our builds. Put on one zero, their energies agreed within 0.13 meV per atom in nine of ten, but about one magnetic run in fifty ended in another state."}, "notes": ["The moments are spins alone, and a site's is that within a sphere whose radius is about 0.4 of its atom's shortest bond.", "The polarisation is averaged over about 0.1 eV, and is negative since it favours the spin of the negative moments."], "caution": "Some of these results are doubtful; see the notes after them.", "values": {"magnetic_order": "ferrimagnetic", "kind_of_order_is_decided_in_this_method": true, "net_moment_μB_per_formula_unit": 0.03, "magnetisation_T": 0.002, "site_moments_μB": {"Ga": 0.15, "Al": -0.15}, "spin_polarisation_at_fermi_level_percent": -4, "list_of_orders": [{"order": "weak moments", "energy_meV_per_magnetic_atom": 0}, {"order": "no moments", "energy_meV_per_magnetic_atom": 21}]}, "structure": {"cell": {"a": 3.948, "c": 14.759}, "sites": [["Sr", "2g", 0, 0, 0.3671], ["Sr", "2h", 0.5, 0.5, 0.1266], ["Ga", "1a", 0, 0, 0], ["Al", "1d", 0.5, 0.5, 0.5]], "relaxed_in": "r²SCAN", "starting_structure": "a calculated one from the Alexandria database"}, "ground_state": {"method": "r²SCAN", "program": "dft", "energy_above_hull_meV_per_atom": 53}, "notes_on_the_results": {"notes": ["By their coarse meshes of k-points, the list's energies can be several meV off.", "Spins are parallel out to 5.58 Å, and opposed in all of the Al–Ga pairs at 7.89 Å and in none of the Al–Al pairs at 7.90 Å. DFT often gives a metal weak moments that the real one lacks, so this one's may not be real.", "This is the lowest state found from two collinear starts. The list's distances and energies, per Ga or Al atom, are from rougher runs with fewer k-points, on the structure relaxed from parallel spins. With the two compared states relaxed and with the full k-points, the best other state whose large spins aren't parallel, which has no moments, lies 13.3 meV per Ga or Al atom higher."]}}